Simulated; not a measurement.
{"formula": "Sr2Ir3AuGa4", "space_group": "P-4m2", "property": "relaxed structure and formation energy", "method": {"name": "r²SCAN", "program": "our DFT code", "known_error": "On alloys and other crystals with few anions or none in our tests, it missed measured formation enthalpies by 0.05 eV per atom and volumes by 1.5% on average. Its competing phases and elements may have used any of our builds. Put on one zero, their energies agreed within 0.13 meV per atom in nine of ten, but about one magnetic run in fifty ended in another state."}, "notes": ["A learned potential took the relaxation's first steps, and DFT finished it. No distortion of lower symmetry was looked for, except any that an order of spins or orbitals brings, so the crystal may be unstable against one.", "The values with spin–orbit coupling rest on a further run, with no atom moved. All the others leave it out. In our tests on six compounds, our DFT code and VASP differed by 0.01 eV per atom on average in the coupling's effect on the formation energy.", "The hull is built from a list of measured and predicted phases of these elements, in the same method. Most of those were relaxed by a learned potential and then loosely by DFT, which in a few left the potential's cell as it was.", "In our tests the cohesive energies of 22 transition metals missed by 0.4 eV per atom on average, and a compound carries its elements' errors in proportion.", "The states at the Fermi level are averaged over about 0.1 eV.", "A label such as Ir1 counts that element's sites, in the structure's order.", "The formation energy is relative to fcc Sr (ferromagnetic in r²SCAN, unlike the real metal; the moments lower that metal by about 8 meV per Sr atom), fcc Ir, fcc Au and α-Ga.", "Our list of phases has no other structure of this formula, so none was compared."], "structure": {"cell": {"a": 4.312, "c": 10.447}, "sites": [["Sr", "2g", 0, 0.5, 0.2525], ["Ir", "1a", 0, 0, 0], ["Ir", "2g", 0, 0.5, 0.6267], ["Au", "1b", 0.5, 0.5, 0], ["Ga", "1c", 0.5, 0.5, 0.5], ["Ga", "1d", 0, 0, 0.5], ["Ga", "2g", 0, 0.5, 0.8664]], "relaxed_in": "r²SCAN", "before_relaxation": {"source": "a calculated one from the Alexandria database", "space_group": "P-4m2", "cell": {"a": 4.315, "c": 10.714}, "sites": [["Sr", "2g", 0, 0.5, 0.2534], ["Ir", "1a", 0, 0, 0], ["Ir", "2g", 0, 0.5, 0.6279], ["Au", "1b", 0.5, 0.5, 0], ["Ga", "1c", 0.5, 0.5, 0.5], ["Ga", "1d", 0, 0, 0.5], ["Ga", "2g", 0, 0.5, 0.8639]]}}, "values": {"formation_energy_eV_per_atom": -0.603, "energy_above_hull_meV_per_atom": 70, "cohesive_energy_eV_per_atom": 4.58, "band_gap_eV": 0.0, "states_at_fermi_level_per_eV_per_atom": 0.44, "unenhanced_sommerfeld_coefficient_mJ_per_K2_per_mol_of_atoms": 1.03, "density_g_per_cm3": 10.5, "volume_Å3_per_atom": 19.42, "magnetic_order": "none", "formation_energy_with_spin_orbit_eV_per_atom": -0.592, "band_gap_with_spin_orbit_eV": 0.0, "states_at_fermi_level_with_spin_orbit_per_eV_per_atom": 0.45, "dimensions_of_bonding": 3, "is_polar": false, "nearest_neighbours_Å": {"Ir–Ga": 2.5, "Au–Ga": 2.57, "Sr–Ga": 3.29}, "neighbours": {"Sr": "8 Ga (4 at 3.29 and 4 at 3.37 Å), 6 Ir (4 at 3.30 and 2 at 3.41 Å) and 2 Au at 3.41 Å", "Ir1": "4 Ga at 2.57 Å, 4 Au at 3.05 Å and 4 Sr at 3.41 Å [distorted cuboctahedron]", "Ir2": "5 Ga (1 at 2.50 and 4 at 2.53 Å) and 4 Sr at 3.30 Å", "Au": "4 Ga at 2.57 Å, 4 Ir at 3.05 Å and 4 Sr at 3.41 Å [distorted cuboctahedron]", "Ga1 and Ga2": "4 Ir at 2.53 Å, 4 Ga at 3.05 Å and 4 Sr at 3.37 Å", "Ga3": "3 Ir (1 at 2.50 and 2 at 2.57 Å), 2 Au at 2.57 Å and 4 Sr at 3.29 Å"}, "lowest_mixture_of_other_formulas": [{"formula": "SrIr2Ga3", "space_group": "Cmcm", "share_of_atoms": 0.6, "formation_energy_eV_per_atom": -0.643, "structure_is_from": "OQMD"}, {"formula": "SrIr2Ga2", "space_group": "Fddd", "share_of_atoms": 0.25, "formation_energy_eV_per_atom": -0.674, "structure_is_by_analogy": true}, {"formula": "SrAu2", "space_group": "Imma", "share_of_atoms": 0.15, "formation_energy_eV_per_atom": -0.793, "structure_is_from": "the Materials Project"}], "energy_above_that_mixture_meV_per_atom": 70}, "notes_on_the_results": {"notes": ["No lower state came from starting with parallel or opposed spins."]}, "run_times": {"relaxation_and_ground_state": ["The learned potential PET-MAD, first guess at the structure, which DFT may not use (10 atoms): 13 s on 4 vCPUs (AMD EPYC).", "Our DFT code, r²SCAN single point, 9 runs (10 atoms): from 13 s (192 k-points, light settings) to 29 s (192 k-points, spin-polarised, light settings) on 4 vCPUs (AMD EPYC), summing to 3.0 min.", "Our DFT code, r²SCAN single point, 3 runs (20 atoms, spin-polarised, light settings): from 17 s (100 k-points) to 35 s (128 k-points) on 16 vCPUs (AMD EPYC), summing to 74 s.", "Our DFT code, r²SCAN relaxation (10 atoms, 196 k-points, 5 steps): 31 s on 4 vCPUs (AMD EPYC).", "Our DFT code, r²SCAN single point with band energies (10 atoms, 256 k-points, bands at 115 k-points): 14 s on 16 vCPUs (AMD EPYC).", "Our DFT code, r²SCAN single point with density of states (10 atoms, 147 k-points, 1,176-point k-mesh for the density of states): 13 s on 16 vCPUs (AMD EPYC).", "Our DFT code, r²SCAN+SOC single point with density of states (10 atoms, 147 k-points, 1,176-point k-mesh for the density of states): 40 s on 16 vCPUs (AMD EPYC).", "Together these used 53 vCPU-minutes."]}}